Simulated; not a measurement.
{"formula": "PdSeO3", "space_group": "P2_1/m", "property": "lattice thermal conductivity", "of": {"temperature_K": 300}, "method": {"name": "the phonons' Boltzmann equation with three-phonon, four-phonon and isotope scattering, and wave-like tunnelling between branches, on forces from r²SCAN+rVV10", "program": "The DFT code, phono3py 4.13 and FourPhonon 1.3, with our own scripts for the force constants", "known_error": "In our test of r²SCAN+rVV10 near 300 K on 14 crystals of layers or chains, and none of molecules, it was typically a factor of 1.4 from the measured value, and mostly too high."}, "notes": ["The conductivity is a mean over directions, for the perfect lattice as it is at 0 K, whether or not that survives to this temperature.", "The force constants were fitted to the forces in 142 randomly displaced supercells, with Born charges found by perturbation theory with r²SCAN.", "Across weak bonds the value is the least sure: in three layered crystals, other random supercells moved it by 11 to 24%, and the ratio of the best direction to the worst by up to 37%.", "The strongest bonds set the cubic forces' share, which says little of a loosely held atom.", "The carriers' medians are weighted by the heat that each mode carries, and that of the free path needn't be the product of the other two. These medians follow whichever modes still carry the heat, so more scattering can raise them.", "The carriers' speed along a direction is only its part that way, and the figures that name no direction are of the mean.", "Branches are counted from the lowest at each wavevector.", "The phonons' mesh has 1,053 wavevectors, and a listed mode's share of the heat is that of all its equivalent wavevectors together. The modes nearest Γ also stand for the longer waves that the mesh misses, so their shares, and those of the lowest frequencies, depend on the mesh.", "Tunnelling between branches is in the conductivity, and is left out of the shares of the heat and of the medians.", "The grains' walls are taken to scatter every phonon. The values by axis within one grain have the bulk crystal's tunnelling.", "An element's sites are numbered in the order in which the structure lists them.", "Wavevectors q are in the reciprocal axes of the conventional cell.", "The remaining notes are on the crystal's structure and ground state.", "In our tests on compounds of Rh, Ir, Pd, Pt or Au with oxygen or a halogen, the gap in r²SCAN+rVV10 was typically 30 to 50% narrower than HSE06's, which may itself be too wide."], "values": {"conductivity_W_per_m_K": 8.5, "conductivity_by_axis_W_per_m_K": {"a": 12, "b": 11, "c": 3.3}, "isotopically_pure_conductivity_W_per_m_K": 8.7, "conductivity_in_100_nm_grains_W_per_m_K": 5.8, "conductivity_by_axis_within_one_100_nm_grain_W_per_m_K": {"a": 7.5, "b": 7.5, "c": 2.2}, "frequency_below_which_heat_is_carried_in_100_nm_grains_cm-1": {"50%": 66, "90%": 223}, "percent_of_heat_by_the_lowest_three_branches_in_100_nm_grains": 65, "lattice_thermal_diffusivity_mm2_per_s": 4.1, "isochoric_heat_capacity_MJ_per_m3_K": 2.07, "heat_carriers": {"median_free_path_nm": 39, "median_speed_km_per_s": 2.1, "median_lifetime_ps": 16, "percent_of_heat_capacity_that_carries_half_the_heat": 3.0}, "heat_carriers_along_the_best_direction": {"median_speed_km_per_s": 1.8, "median_lifetime_ps": 17, "percent_of_heat_capacity_that_carries_half_the_heat": 1.7}, "heat_carriers_along_the_worst_direction": {"median_speed_km_per_s": 1.2, "median_lifetime_ps": 20, "percent_of_heat_capacity_that_carries_half_the_heat": 0.92}, "frequency_below_which_heat_is_carried_cm-1": {"50%": 51, "90%": 186}, "percent_of_heat_by_frequency_cm-1": {"0 to 50": 49, "50 to 100": 29, "100 to 150": 9, "150 to 200": 5, "200 to 250": 3, "250 to 300": 2, "over 300": 4}, "percent_of_heat_by_branch": {"1": 31, "2": 19, "3": 24, "4": 6, "5": 3, "6": 2, "7 to 30": 14}, "modes_that_carry_the_most_heat": [{"branch": 3, "at": "q = (1/13, 0, 0)", "equivalent_wavevectors": 2, "frequency_cm-1": 22, "speed_km_per_s": 3.3, "lifetime_ps": 110, "percent_of_heat": 1.6}, {"branch": 1, "at": "q = (0, 1/9, 1/9)", "equivalent_wavevectors": 4, "frequency_cm-1": 9, "speed_km_per_s": 2.3, "lifetime_ps": 150, "percent_of_heat": 1.5}, {"branch": 3, "at": "q = (1/13, 1/9, 0)", "equivalent_wavevectors": 4, "frequency_cm-1": 30, "speed_km_per_s": 3.5, "lifetime_ps": 58, "percent_of_heat": 1.5}, {"branch": 3, "at": "q = (0, 1/9, 0)", "equivalent_wavevectors": 2, "frequency_cm-1": 21, "speed_km_per_s": 3.5, "lifetime_ps": 95, "percent_of_heat": 1.3}, {"branch": 3, "at": "q = (1/13, 0, −1/9)", "equivalent_wavevectors": 2, "frequency_cm-1": 22, "speed_km_per_s": 3.1, "lifetime_ps": 110, "percent_of_heat": 1.3}, {"branch": 2, "at": "q = (1/13, 0, 0)", "equivalent_wavevectors": 2, "frequency_cm-1": 13, "speed_km_per_s": 2.0, "lifetime_ps": 240, "percent_of_heat": 1.3}, {"branch": 1, "at": "q = (0, 1/9, 0)", "equivalent_wavevectors": 2, "frequency_cm-1": 10, "speed_km_per_s": 1.8, "lifetime_ps": 300, "percent_of_heat": 1.1}, {"branch": 1, "at": "q = (0, 2/9, 1/9)", "equivalent_wavevectors": 4, "frequency_cm-1": 22, "speed_km_per_s": 2.8, "lifetime_ps": 56, "percent_of_heat": 0.7}], "heat_capacity_weighted_anharmonic_linewidth_percent_of_frequency": 0.9, "cubic_forces_at_classical_thermal_displacements_percent_of_harmonic": 15, "four_phonon_percent_of_heat_carrying_phonons_scattering": 7, "tunnelling_percent_of_conductivity": 1}, "structure": {"cell": {"a": 3.87, "b": 6.385, "c": 6.112, "beta": 96.4}, "sites": [["Pd", "2a", 0, 0, 0], ["Se", "2e", 0.4376, 0.25, 0.6696], ["O", "2e", 0.2926, 0.25, 0.9411], ["O", "4f", 0.2966, 0.5395, 0.2901]], "relaxed_in": "r²SCAN+rVV10", "starting_structure": "a measured one from the Crystallography Open Database"}, "ground_state": {"method": "r²SCAN+rVV10", "program": "dft", "energy_above_hull_meV_per_atom": 5, "magnetic_order": "none"}, "notes_on_the_results": {"notes": ["The conductivity would be 9% higher without four-phonon scattering, and 7% lower in the relaxation-time approximation.", "Our own correction for the longest sound waves, which phono3py's mesh samples poorly, gives 7% of the conductivity.", "By the fitted force constants, the lowest optical mode at Γ is 102 cm⁻¹, with 67% of its kinetic energy on Pd, 18% on Se and 15% on O (14% on O2); and the lowest mode of the waves that double the cell, at q = (0, 0, 1/2), is 20 cm⁻¹, moving the atoms mostly along a, with 47% of its kinetic energy on Pd, 32% on Se and 21% on O (14% on O2). Under 40 cm⁻¹ the fit can be off by tens of cm⁻¹, and can hide a weak instability.", "A separate calculation of its harmonic spectrum, by frozen waves, found no imaginary mode at its own wavevectors."]}, "run_times": {"this_property": ["Drawing of randomly displaced supercells: 2 s on 4 vCPUs (AMD EPYC).", "r²SCAN+rVV10 single point, 146 runs: from 7 s (40 atoms, 2×2×2 k-mesh) to 33 s (50 atoms, 3×3×3 k-mesh) on 16 vCPUs (AMD EPYC), summing to 31 min.", "r²SCAN DFPT permittivity and Born charges with their ground state (10 atoms, 108 k-points, further k-points of its own for the field's response): 18 s on 16 vCPUs (AMD EPYC).", "phono3py and FourPhonon, phonon Boltzmann transport with three-phonon scattering and randomly sampled four-phonon processes, after a fit of force constants to given forces (10 atoms, 1,053 three-phonon q-points): 4.0 min on 16 vCPUs (Intel Xeon).", "Together these used 9.5 vCPU-hours."]}}